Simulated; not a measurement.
{"series": "One C atom in each repeat of the asymmetric 22° boundary (10 -9 -1 7)/(5 -11 6 7) of Ru (hcp)", "what_changes": "its site, of which the three lowest are chosen and the rest sampled", "about": "These values are gathered from the members' own records, and the series may have further members that aren't given here. A pair of members is compared in the methods that have both. The methods disagree on it if two put it in opposite orders, each by more than any stated margin, and it's otherwise too close to tell if one is within that margin. Signs are counted likewise. A percentage is null where the mean size is within the margin. Agreement between methods doesn't show that they're right.", "quantities": [{"quantity": "the added specific resistance at 300 K, in fΩ m²", "methods_and_checks": ["Plane-wave DFT, of one flat boundary in a small repeat, which r²SCAN relaxed from learned potentials' proposals. Clean, it has about 0.66 fΩ m² in r²SCAN. A resistance is from the Landauer transmission, and leaves out the perfect crystals' ballistic one. We found no usable measurement of what a known amount of an impurity adds to a boundary's resistance. On elemental metals' clean boundaries this method missed its lab check, as in earlier studies, since real polycrystals resisted up to several times as much. These energies haven't been compared with measurements."], "members": [{"member": "number 1 of a learned potential's 101 sites", "note": "The host has changed its form, which the added resistance includes. With the guests taken out again, r²SCAN relaxes it to 0.04 eV a repeat below the clean form, where it has 0.646 fΩ m² against the clean form's 0.662. Atoms in the middle between the two boundaries lie up to 0.2 Å from the crystal's sites, so the junction is strained where it meets the perfect crystals, and a longer cell may give other values. In r²SCAN, PBEsol and LAK: a crystal's potential in the slab strays from its bulk's by over 0.15 eV somewhere, so the slab may be too short.", "r²SCAN": -0.024, "PBEsol": -0.025, "LAK": -0.024}, {"member": "number 2 of a learned potential's 101 sites", "note": "The host has changed its form, which the added resistance includes. With the guests taken out again, r²SCAN relaxes it to 0.06 eV a repeat below the clean form, where it has 0.66 fΩ m² against the clean form's 0.662. In r²SCAN, PBEsol and LAK: a crystal's potential in the slab strays from its bulk's by over 0.15 eV somewhere, so the slab may be too short.", "r²SCAN": -0.02, "PBEsol": -0.019, "LAK": -0.021}, {"member": "number 3 of a learned potential's 101 sites", "r²SCAN": -0.014, "PBEsol": -0.013, "LAK": -0.015}, {"member": "number 9 of a learned potential's 101 sites", "note": "The guest moved by 0.9 Å from the potential's site, and may now be at another of this series.", "r²SCAN": 0.0, "PBEsol": 0.0, "LAK": 0.0}, {"member": "number 20 of a learned potential's 101 sites", "r²SCAN": 0.003, "PBEsol": 0.003, "LAK": 0.003}, {"member": "number 31 of a learned potential's 101 sites", "note": "The host has changed its form, which the added resistance includes. With the guests taken out again, r²SCAN relaxes it to 0.21 eV a repeat above the clean form, where it has 0.625 fΩ m² against the clean form's 0.662.", "r²SCAN": -0.015, "PBEsol": -0.015, "LAK": -0.013}, {"member": "number 42 of a learned potential's 101 sites", "note": "The host has changed its form, which the added resistance includes. With the guests taken out again, r²SCAN relaxes it to 0.03 eV a repeat above the clean form, where it has 0.641 fΩ m² against the clean form's 0.662. In LAK: a crystal's potential in the slab strays from its bulk's by over 0.15 eV somewhere, so the slab may be too short.", "r²SCAN": 0.034, "PBEsol": 0.034, "LAK": 0.036}, {"member": "number 53 of a learned potential's 101 sites", "r²SCAN": 0.041, "PBEsol": 0.042, "LAK": 0.04}, {"member": "number 63 of a learned potential's 101 sites", "r²SCAN": -0.001, "PBEsol": -0.002, "LAK": 0.0}, {"member": "number 74 of a learned potential's 101 sites", "r²SCAN": 0.016, "PBEsol": 0.015, "LAK": 0.017}, {"member": "number 85 of a learned potential's 101 sites", "r²SCAN": 0.047, "PBEsol": 0.046, "LAK": 0.048}, {"member": "number 96 of a learned potential's 101 sites", "r²SCAN": 0.054, "PBEsol": 0.054, "LAK": 0.054}], "agreement": {"margin": 0.01, "all methods": {"on_each_member's_sign": {"agree": 9, "disagree": 0, "too_close_to_tell": 3}, "on_each_pair's_order": {"agree": 54, "disagree": 0, "too_close_to_tell": 12}}, "PBEsol against r²SCAN": {"on_each_member's_sign": {"agree": 9, "disagree": 0, "too_close_to_tell": 3}, "on_each_pair's_order": {"agree": 54, "disagree": 0, "too_close_to_tell": 12}, "mean_difference": -8.33e-05, "mean_absolute_difference_as_percent_of_the_mean_size": 2.6, "mean_absolute_difference_in_changes_between_members_as_percent_of_their_mean_size": 2.7}, "LAK against r²SCAN": {"on_each_member's_sign": {"agree": 9, "disagree": 0, "too_close_to_tell": 3}, "on_each_pair's_order": {"agree": 54, "disagree": 0, "too_close_to_tell": 12}, "mean_difference": 0.000333, "mean_absolute_difference_as_percent_of_the_mean_size": 3.7, "mean_absolute_difference_in_changes_between_members_as_percent_of_their_mean_size": 3.8}}}, {"quantity": "the segregation energy from the bulk, in eV for each guest, which favours the boundary if negative", "methods_and_checks": ["Plane-wave DFT, of one flat boundary in a small repeat, which r²SCAN relaxed from learned potentials' proposals. Clean, it has about 0.66 fΩ m² in r²SCAN. A resistance is from the Landauer transmission, and leaves out the perfect crystals' ballistic one. We found no usable measurement of what a known amount of an impurity adds to a boundary's resistance. On elemental metals' clean boundaries this method missed its lab check, as in earlier studies, since real polycrystals resisted up to several times as much. These energies haven't been compared with measurements."], "members": [{"member": "number 1 of a learned potential's 101 sites", "note": "The host has changed its form, which the added resistance includes. With the guests taken out again, r²SCAN relaxes it to 0.04 eV a repeat below the clean form, where it has 0.646 fΩ m² against the clean form's 0.662. Atoms in the middle between the two boundaries lie up to 0.2 Å from the crystal's sites, so the junction is strained where it meets the perfect crystals, and a longer cell may give other values. In r²SCAN, PBEsol and LAK: a crystal's potential in the slab strays from its bulk's by over 0.15 eV somewhere, so the slab may be too short.", "r²SCAN": -1.84, "PBEsol": -1.92, "RPBE": -1.62}, {"member": "number 2 of a learned potential's 101 sites", "note": "The host has changed its form, which the added resistance includes. With the guests taken out again, r²SCAN relaxes it to 0.06 eV a repeat below the clean form, where it has 0.66 fΩ m² against the clean form's 0.662. In r²SCAN, PBEsol and LAK: a crystal's potential in the slab strays from its bulk's by over 0.15 eV somewhere, so the slab may be too short.", "r²SCAN": -1.8, "PBEsol": -1.85, "RPBE": -1.59}, {"member": "number 3 of a learned potential's 101 sites", "r²SCAN": -1.74, "PBEsol": -1.78, "RPBE": -1.53}, {"member": "number 9 of a learned potential's 101 sites", "note": "The guest moved by 0.9 Å from the potential's site, and may now be at another of this series.", "r²SCAN": -1.57, "PBEsol": -1.65, "RPBE": -1.38}, {"member": "number 20 of a learned potential's 101 sites", "r²SCAN": -1.33, "PBEsol": -1.33, "RPBE": -1.16}, {"member": "number 31 of a learned potential's 101 sites", "note": "The host has changed its form, which the added resistance includes. With the guests taken out again, r²SCAN relaxes it to 0.21 eV a repeat above the clean form, where it has 0.625 fΩ m² against the clean form's 0.662.", "r²SCAN": -1.26, "PBEsol": -1.23, "RPBE": -1.09}, {"member": "number 42 of a learned potential's 101 sites", "note": "The host has changed its form, which the added resistance includes. With the guests taken out again, r²SCAN relaxes it to 0.03 eV a repeat above the clean form, where it has 0.641 fΩ m² against the clean form's 0.662. In LAK: a crystal's potential in the slab strays from its bulk's by over 0.15 eV somewhere, so the slab may be too short.", "r²SCAN": -0.75, "PBEsol": -0.76, "RPBE": -0.64}, {"member": "number 53 of a learned potential's 101 sites", "r²SCAN": -0.82, "PBEsol": -0.75, "RPBE": -0.68}, {"member": "number 63 of a learned potential's 101 sites", "r²SCAN": -0.49, "PBEsol": -0.43, "RPBE": -0.37}, {"member": "number 74 of a learned potential's 101 sites", "r²SCAN": -0.39, "PBEsol": -0.24, "RPBE": -0.27}, {"member": "number 85 of a learned potential's 101 sites", "r²SCAN": 0.04, "PBEsol": 0.07, "RPBE": 0.04}, {"member": "number 96 of a learned potential's 101 sites", "r²SCAN": 0.46, "PBEsol": 0.55, "RPBE": 0.48}], "agreement": {"margin": 0.1, "all methods": {"on_each_member's_sign": {"agree": 11, "disagree": 0, "too_close_to_tell": 1}, "on_each_pair's_order": {"agree": 60, "disagree": 0, "too_close_to_tell": 6}}, "PBEsol against r²SCAN": {"on_each_member's_sign": {"agree": 11, "disagree": 0, "too_close_to_tell": 1}, "on_each_pair's_order": {"agree": 60, "disagree": 0, "too_close_to_tell": 6}, "mean_difference": 0.0142, "mean_absolute_difference_as_percent_of_the_mean_size": 5.5, "mean_absolute_difference_in_changes_between_members_as_percent_of_their_mean_size": 9.4}, "RPBE against r²SCAN": {"on_each_member's_sign": {"agree": 11, "disagree": 0, "too_close_to_tell": 1}, "on_each_pair's_order": {"agree": 60, "disagree": 0, "too_close_to_tell": 6}, "mean_difference": 0.14, "mean_absolute_difference_as_percent_of_the_mean_size": 13.5, "mean_absolute_difference_in_changes_between_members_as_percent_of_their_mean_size": 9.1}}}]}